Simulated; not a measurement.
{"formula": "NiO", "space_group": "Fm-3m", "property": "sound speeds, the Debye temperature, and rough estimates of the thermal conductivity", "method": {"name": "Christoffel's equation for sound, starting from the crystal as relaxed in AM05", "program": "VASP 6.6.1", "run_in": "AM05", "by_quantity": ["Debye temperature, longitudinal speed of sound, transverse speed of sound: AM05, from the elastic constants"], "in_general": "The elastic constants, from strained cells in the ground state's own method, give the speeds and the Debye temperature. Cahill's model gives the conductivity of a glass, and Slack's formula a rough one for the crystal, with no scattering calculated and the anharmonicity guessed from Poisson's ratio. In our test on 51 measured crystals, with r²SCAN's elastic constants, Slack's was typically off by a factor of 2.6, either way. The ground state's own program gives the stresses. Our own scripts fit the elastic constants to them, and apply the published formulas."}, "values": {"longitudinal_sound_speed_of_a_polycrystal_in_km/s": 6.67, "shear_sound_speed_of_a_polycrystal_in_km/s": 3.19, "Debye_mean_of_the_sound_speeds_in_km/s": 3.53, "highest_sound_speed_in_any_direction_in_km/s": 7.32, "lowest_sound_speed_in_any_direction_in_km/s": 2.66, "acoustic_impedance_of_a_polycrystal_in_MRayl": 47.4, "Debye_temperature_from_the_elastic_constants_in_K": 510, "least_lattice_thermal_conductivity_at_300_K_by_Cahill's_model_in_W/(m_K)": 1.36, "lattice_thermal_conductivity_at_300_K_by_Slack's_formula_in_W/(m_K)": 13.9}, "structure": {"cell": {"a": 4.117}, "sites": [["Ni", "4a", 0, 0, 0], ["O", "4b", 0.5, 0.5, 0.5]], "relaxed_in": "AM05", "starting_structure": "a measured one from the Crystallography Open Database"}, "notes_on_the_results": {"notes": ["Sound, from the elastic constants by VASP's AM05: in a polycrystal 6.67 km/s lengthwise and 3.19 in shear, from a bulk modulus of 220 GPa, a shear modulus of 72.2 GPa and a density of 7.11 g/cm³. Its acoustic impedance is 47.4 MRayl.", "The three waves' speeds in km/s are 7.32, 2.66 and 2.66 along a. Over all directions they range from 2.66 to 7.32.", "Debye temperature: 510 K, from a mean speed of 3.53 km/s, which is over the single crystal's directions and weights the slowest waves most.", "Cahill's model gives 1.36 W/(m K) at 300 K for the conductivity that its lattice would have as a glass, which is roughly the least that it could have.", "Slack's formula gives 14 W/(m K) at 300 K, for 2 atoms in the primitive cell and a Grüneisen parameter of 2.15, which is only guessed from Poisson's ratio, 0.35. No scattering of phonons was calculated."]}, "run_times": {"this_calculation": ["The learned potential PET-OMat, finite-difference Hessian to precondition DFT's relaxation, 5 runs (4 atoms): 1 s each on 4 vCPUs (AMD EPYC), summing to 5 s.", "VASP, AM05 relaxation in a fixed cell for the elastic constants, 5 runs (4 atoms, 1,372 k-points, spin-polarised, 1 step): 51 s to 1.9 min each on 16 vCPUs, summing to 8.0 min.", "Together these used 2.1 vCPU-hours."]}}